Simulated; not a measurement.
{"formula": "Y4Sn2Sb", "space_group": "I-42d", "property": "relaxed structure and formation energy", "method": {"name": "r²SCAN", "program": "dft", "known_error": "On alloys and other crystals with few anions or none in our tests, it missed measured formation enthalpies by 0.05 eV per atom and volumes by 1.5% on average. Its competing phases and elements may have used any of our builds. Put on one zero, their energies agreed within 0.13 meV per atom in nine of ten, but about one magnetic run in fifty ended in another state."}, "notes": ["A learned potential took the relaxation's first steps, and DFT finished it. No distortion of lower symmetry was looked for, except any that an order of spins or orbitals brings, so the crystal may be unstable against one.", "The values with spin–orbit coupling rest on a further run, with no atom moved and the spins started along c. All the others leave it out.", "The hull is built from a list of measured and predicted phases of these elements, in the same method. Most of those were relaxed by a learned potential and then loosely by DFT, which in a few left the potential's cell as it was.", "In our tests the cohesive energies of 22 transition metals missed by 0.4 eV per atom on average, and a compound carries its elements' errors in proportion.", "The states at the Fermi level are averaged over about 0.1 eV.", "Our list of phases has no other structure of this formula, so none was compared.", "r²SCAN puts grey tin, the reference for Sn, about 0.1 eV per atom too far below white tin, the metal (against the real difference in Mehl et al., arXiv:2010.07168). So a metal's formation energy can be about 0.1 eV too high for each Sn atom, as our fit to measured intermetallics also finds, with a wide scatter. That changes its energy above the hull only where elemental Sn is a competing phase."], "caution": "Some of these results are doubtful; see the notes after them.", "values": {"formation_energy_eV_per_atom": -0.987, "energy_above_hull_meV_per_atom": 39, "cohesive_energy_eV_per_atom": 4.64, "band_gap_eV": 0.0, "states_at_fermi_level_per_eV_per_atom": 0.6, "unenhanced_sommerfeld_coefficient_mJ_per_K2_per_mol_of_atoms": 1.43, "density_g_per_cm3": 5.96, "volume_Å3_per_atom": 28.44, "magnetic_order": "ferromagnetic", "kind_of_order_is_decided_in_this_method": true, "net_moment_μB_per_formula_unit": 1.0, "formation_energy_with_spin_orbit_eV_per_atom": -0.989, "band_gap_with_spin_orbit_eV": 0.0, "states_at_fermi_level_with_spin_orbit_per_eV_per_atom": 0.62, "dimensions_of_bonding": 3, "is_polar": false, "nearest_neighbours_Å": {"Y–Sn": 3.08, "Y–Sb": 3.09}, "neighbours": {"Y": "4 Sn at 3.08 to 3.34 Å, 2 Sb at 3.09 and 3.35 Å and 3 Y (1 at 3.55, 1 at 3.58 and 1 at 3.59 Å)", "Sn": "8 Y at 3.08 to 3.34 Å", "Sb": "8 Y (4 at 3.09 and 4 at 3.35 Å)"}, "lowest_mixture_of_other_formulas": [{"formula": "Y5Sn3", "space_group": "P6_3/mcm", "share_of_atoms": 0.381, "formation_energy_eV_per_atom": -0.866, "structure_is_from": "the Materials Project"}, {"formula": "Y4Sn3", "space_group": "I-43d", "share_of_atoms": 0.333, "formation_energy_eV_per_atom": -0.887, "structure_is_by_analogy": true}, {"formula": "YSb", "space_group": "Fm-3m", "share_of_atoms": 0.286, "formation_energy_eV_per_atom": -1.399, "structure_is_from": "the Materials Project"}], "energy_above_that_mixture_meV_per_atom": 39}, "structure": {"cell": {"a": 9.266, "c": 9.275}, "sites": [["Y", "16e", 0.0718, 0.1793, 0.305], ["Sn", "8d", 0.374, 0.25, 0.125], ["Sb", "4a", 0, 0, 0]], "relaxed_in": "r²SCAN", "before_relaxation": {"source": "a calculated one from the Alexandria database", "space_group": "I-42d", "cell": {"a": 9.269, "c": 9.276}, "sites": [["Y", "16e", 0.0722, 0.179, 0.3043], ["Sn", "8d", 0.3742, 0.25, 0.125], ["Sb", "4a", 0, 0, 0]]}}, "notes_on_the_results": {"notes": ["The formation energy is relative to hcp Y (ferromagnetic in r²SCAN, unlike the real metal; the moments lower that metal by about 40 meV per Y atom), grey Sn and rhombohedral Sb.", "DFT often gives a metal weak moments that the real one lacks, so this one's may not be real."]}, "run_times": {"relaxation_and_ground_state": ["The learned potential PET-MAD, first guess at the structure, which DFT may not use (14 atoms): 9 s on 4 vCPUs (AMD EPYC).", "r²SCAN single point, 5 runs (14 atoms): from 21 s (5×5×5 k-mesh, light settings) to 46 s (5×5×5 k-mesh, spin-polarised, light settings) on 4 vCPUs (AMD EPYC), summing to 2.9 min.", "r²SCAN single point, 7 runs (14 atoms, spin-polarised): from 23 s (6×6×6 k-mesh) to 43 s (5×5×5 k-mesh, light settings) on 16 vCPUs, summing to 3.9 min.", "r²SCAN relaxation (14 atoms, 5×5×5 k-mesh, spin-polarised, 5 steps): 32 s on 16 vCPUs (AMD EPYC).", "r²SCAN single point with band energies (14 atoms, 6×6×6 k-mesh, bands at 59 k-points, spin-polarised): 41 s on 16 vCPUs (AMD EPYC).", "r²SCAN single point with density of states (14 atoms, 4×4×4 k-mesh, 8×8×8 k-mesh for the density of states, spin-polarised): 23 s on 16 vCPUs (AMD EPYC).", "r²SCAN+SOC single point with density of states (14 atoms, 4×4×4 k-mesh, 8×8×8 k-mesh for the density of states): 73 s on 16 vCPUs (AMD EPYC).", "Together these used 2.0 vCPU-hours."]}}